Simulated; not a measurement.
{"formula": "TaPd8Zn2", "space_group": "C2/m", "property": "relaxed structure and formation energy", "method": {"name": "r²SCAN", "program": "dft", "known_error": "On alloys and other crystals with few anions or none in our tests, it missed measured formation enthalpies by 0.05 eV per atom and volumes by 1.5% on average. Its competing phases and elements may have used any of our builds. Put on one zero, their energies agreed within 0.13 meV per atom in nine of ten, but about one magnetic run in fifty ended in another state."}, "notes": ["A learned potential took the relaxation's first steps, and DFT finished it. No distortion of lower symmetry was looked for, except any that an order of spins or orbitals brings, so the crystal may be unstable against one.", "The values with spin–orbit coupling rest on a further run, with no atom moved. All the others leave it out.", "The hull is built from a list of measured and predicted phases of these elements, in the same method. Most of those were relaxed by a learned potential and then loosely by DFT, which in a few left the potential's cell as it was.", "In our tests the cohesive energies of 22 transition metals missed by 0.4 eV per atom on average, and a compound carries its elements' errors in proportion.", "The states at the Fermi level are averaged over about 0.1 eV.", "A label such as Pd1 counts that element's sites, in the structure's order.", "The formation energy is relative to bcc Ta, fcc Pd (ferromagnetic in r²SCAN, unlike the real metal; the moments lower that metal by about 10 meV per Pd atom) and hcp Zn.", "Our list of phases has no other structure of this formula, so none was compared."], "values": {"formation_energy_eV_per_atom": -0.418, "energy_above_hull_meV_per_atom": 65, "cohesive_energy_eV_per_atom": 4.39, "band_gap_eV": 0.0, "states_at_fermi_level_per_eV_per_atom": 0.54, "unenhanced_sommerfeld_coefficient_mJ_per_K2_per_mol_of_atoms": 1.27, "density_g_per_cm3": 11.87, "volume_Å3_per_atom": 14.79, "magnetic_order": "none", "formation_energy_with_spin_orbit_eV_per_atom": -0.416, "band_gap_with_spin_orbit_eV": 0.0, "states_at_fermi_level_with_spin_orbit_per_eV_per_atom": 0.54, "dimensions_of_bonding": 3, "is_polar": false, "nearest_neighbours_Å": {"Pd–Zn": 2.6, "Ta–Pd": 2.68}, "neighbours": {"Ta": "12 Pd (2 at 2.68, 2 at 2.73 and 8 at 2.78 Å) [cuboctahedron]", "Pd1": "3 Zn (2 at 2.64 and 1 at 2.75 Å), 1 Ta at 2.73 Å and 8 Pd at 2.75 to 2.95 Å [cuboctahedron]", "Pd2": "3 Zn (1 at 2.60 and 2 at 2.80 Å), 1 Ta at 2.68 Å and 8 Pd at 2.73 to 2.78 Å [cuboctahedron]", "Pd3": "3 Zn (1 at 2.69 and 2 at 2.74 Å), 7 Pd at 2.73 to 2.78 Å and 2 Ta at 2.78 Å [cuboctahedron]", "Pd4": "1 Zn at 2.67 Å, 9 Pd at 2.73 to 2.87 Å and 2 Ta at 2.78 Å [cuboctahedron]", "Zn": "10 Pd at 2.60 to 2.80 Å and 2 Zn at 2.95 Å [cuboctahedron]"}, "shortest_distances_of_other_pairs_Å": {"Ta–Zn": 3.82, "Ta–Ta": 3.98}, "lowest_mixture_of_other_formulas": [{"formula": "TaPd6Zn", "space_group": "P4/mmm", "share_of_atoms": 0.727, "formation_energy_eV_per_atom": -0.484, "structure_is_by_analogy": true}, {"formula": "Pd2Zn", "space_group": "Pnma", "share_of_atoms": 0.273, "formation_energy_eV_per_atom": -0.48, "structure_is_from": "the Materials Project"}], "energy_above_that_mixture_meV_per_atom": 65}, "structure": {"cell": {"a": 13.853, "b": 3.984, "c": 6.189, "beta": 107.77}, "sites": [["Ta", "2a", 0, 0, 0], ["Pd", "4i", 0.0989, 0, 0.4559], ["Pd", "4i", 0.1804, 0, 0.9238], ["Pd", "4i", 0.3596, 0, 0.8088], ["Pd", "4i", 0.4571, 0, 0.27], ["Zn", "4i", 0.2792, 0, 0.355]], "relaxed_in": "r²SCAN", "before_relaxation": {"source": "a calculated one from the Alexandria database", "space_group": "C2/m", "cell": {"a": 14.02, "b": 4.017, "c": 6.236, "beta": 107.42}, "sites": [["Ta", "2a", 0, 0, 0], ["Pd", "4i", 0.0978, 0, 0.4552], ["Pd", "4i", 0.1804, 0, 0.9225], ["Pd", "4i", 0.3605, 0, 0.8103], ["Pd", "4i", 0.457, 0, 0.2698], ["Zn", "4i", 0.2789, 0, 0.355]]}}, "notes_on_the_results": {"notes": ["No lower state came from starting with parallel spins."]}, "run_times": {"relaxation_and_ground_state": ["The learned potential PET-MAD, first guess at the structure, which DFT may not use (11 atoms): 16 s on 4 vCPUs (Intel Xeon).", "r²SCAN single point, 2 runs (11 atoms): 13 s (72 k-points, spin-polarised) and 14 s (200 k-points, light settings) on 4 vCPUs (AMD EPYC).", "r²SCAN single point, 3 runs (11 atoms): from 8 s (200 k-points, spin-polarised, light settings) to 17 s (600 k-points) on 16 vCPUs (AMD EPYC), summing to 33 s.", "r²SCAN relaxation (11 atoms, 240 k-points, 5 steps): 14 s on 16 vCPUs (AMD EPYC).", "r²SCAN single point with band energies (11 atoms, 336 k-points, bands at 404 k-points): 14 s on 16 vCPUs (AMD EPYC).", "r²SCAN single point with density of states (11 atoms, 135 k-points, 1,080-point k-mesh for the density of states): 10 s on 16 vCPUs (AMD EPYC).", "r²SCAN+SOC single point with density of states (11 atoms, 135 k-points, 1,080-point k-mesh for the density of states): 36 s on 16 vCPUs (AMD EPYC).", "Together these used 31 vCPU-minutes."]}}